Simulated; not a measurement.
{"formula": "Mn2O3", "space_group": "Pbca", "property": "relaxed structure and ground state", "method": {"name": "r²SCAN+U (U = 1.7 eV on Mn)", "program": "dft", "in_general": "The crystal is relaxed with density functional theory in a plane-wave PAW code, using r²SCAN+U, with spin. That is r²SCAN, a meta-GGA functional, with Dudarev's U of 1.4 eV on Ti, 1 eV on V, 1 eV on Cr, 1.7 eV on Mn, 2.5 eV on Fe, 2.3 eV on Co, 2.4 eV on Ni, 2.7 eV on Mo and 3 eV on W. DFT starts from a learned potential's guess (PET-MAD or PET-OMat) where that lies near the starting structure, and from the starting structure too where the guess goes far. A few collinear magnetic orders are tried wherever a moment survives, and the relaxation keeps the starting symmetry unless such an order, or an order of the orbitals, lowers it. All this is at 0 K, for perfectly ordered crystals, without zero-point energy, spin–orbit coupling or long-range dispersion forces. Each U acts on the metal's d orbitals, made orthogonal to its neighbours' orbitals. Shinagawa et al. fitted the values to oxides' enthalpies and cathodes' voltages (2026, arXiv:2611.35542), and we refitted V's and Fe's to measured enthalpies, since theirs act on other orbitals and are too strong on these. With a U the d electrons can settle in several states. So where a magnetic ion's electrons have a choice of orbitals, or a magnet has little or no gap, the DFT code searches for the lowest state within the cell. Where its orbitals have less symmetry than the crystal, the atoms are free to follow. Bonding puts some charge into orbitals that are formally empty, most often under 0.4 of an electron for each orbital and spin, but up to about 0.75 in those that point at the anions around trivalent or tetravalent Mn or Ni. So a d shell's printed occupations add up to more than its ion's count, by about 0.3 for a divalent ion in an oxide, 1 for a trivalent one, 2 for a tetravalent one, and 2 to 4.5 where it is formally empty.", "caveats": ["The reference energies of O₂, F₂, Cl₂ and each metal with a U, and most values of U, were fitted to measured formation enthalpies, which may have included this crystal's."]}, "caution": "Some of these results are doubtful; see the notes after them.", "structure": {"cell": {"a": 9.476, "b": 9.482, "c": 9.443}, "sites": [["Mn", "4a", 0, 0, 0], ["Mn", "4b", 0, 0, 0.5], ["Mn", "8c", 0.0091, 0.2472, 0.2157], ["Mn", "8c", 0.2133, 0.0012, 0.7546], ["Mn", "8c", 0.243, 0.7145, 0.0075], ["O", "8c", 0.0781, 0.6261, 0.1491], ["O", "8c", 0.0859, 0.1281, 0.8592], ["O", "8c", 0.1207, 0.646, 0.4204], ["O", "8c", 0.1373, 0.1482, 0.5911], ["O", "8c", 0.1424, 0.5823, 0.8782], ["O", "8c", 0.1533, 0.0866, 0.1367]], "relaxed_in": "r²SCAN+U (U = 1.7 eV on Mn)", "starting_structure": "a measured one from the Crystallography Open Database", "before_relaxation": {"space_group": "Pbca", "cell": {"a": 9.405, "b": 9.423, "c": 9.416}, "sites": [["Mn", "4a", 0, 0, 0], ["Mn", "4b", 0, 0, 0.5], ["Mn", "8c", 0.0059, 0.2475, 0.2152], ["Mn", "8c", 0.2147, 0.0013, 0.753], ["Mn", "8c", 0.2456, 0.7149, 0.0046], ["O", "8c", 0.0805, 0.6276, 0.1492], ["O", "8c", 0.0851, 0.1299, 0.8557], ["O", "8c", 0.1241, 0.6469, 0.4196], ["O", "8c", 0.1343, 0.1471, 0.5869], ["O", "8c", 0.1443, 0.5824, 0.8745], ["O", "8c", 0.1503, 0.0847, 0.133]]}}, "values": {"volume_Å3_per_atom": 10.61, "density_g_per_cm3": 4.94, "formation_energy_eV_per_atom": -2.018, "band_gap_eV": 0.11, "least_direct_gap_eV": 0.11, "magnetic_order": "ferromagnetic", "net_spin_moment_μB_per_formula_unit": 8.0, "largest_atomic_spin_moment_μB": 3.43}, "measured": ["Measured at an unlisted temperature: a = 9.405 Å, b = 9.423 Å and c = 9.416 Å (Geller, Acta Crystallographica B, 1971; COD 9007520). The relaxed volume is 1.7% larger. In the measured cell, the relaxed fractional coordinates put every atom within 0.05 Å of its measured place."], "notes_on_the_results": {"notes": ["Relaxed Mn₂O₃: space group Pbca, 80 atoms in the primitive cell, 10.61 Å³ per atom, 4.94 g/cm³", "Neighbours: Mn1 and Mn2 have 6 O at 1.94 to 2.11 Å [MnO₆ octahedron, angles 83 to 97°]. Mn3, Mn4 and Mn5 have 6 O at 1.88 to 2.34 Å. O1, O4 and O6 have 4 Mn at 1.88 to 2.22 Å. O2, O3 and O5 have 4 Mn (3 at 1.94 to 2.02 and 1 at 2.27 to 2.34 Å). The shortest Mn–Mn distance is 3.07 Å.", "Formation energy: −2.018 eV per atom, from Mn's fitted energy and O₂'s fitted energy.", "Magnetism: ferromagnetic, with a net moment of 8.00 μB per formula unit (μ₀M = 1.758 T). The moments within atomic spheres, whose radii are about 0.4 of each atom's shortest bond and so grow with it, are Mn1 3.43, Mn2 3.41, Mn3 3.41, Mn4 3.38, Mn5 3.41 μB.", "This is the lowest state found from 39 collinear starts. On the structure relaxed from parallel spins, rougher runs with fewer k-points give the states these energies in meV per Mn, by the share of pairs that are opposed: parallel, 0; none of Mn2–Mn5 at 3.07 Å, none of Mn1–Mn4 at 3.07 Å, half of Mn3–Mn5 at 3.08 Å, half of Mn3–Mn4 at 3.09 Å, none of Mn1–Mn5 at 3.55 Å, half of Mn2–Mn3 at 3.56 Å and none of Mn2–Mn4 at 3.57 Å, +11.4; none of Mn2–Mn5 at 3.07 Å, none of Mn1–Mn4 at 3.07 Å, none of Mn3–Mn5 at 3.08 Å, all of Mn3–Mn4 at 3.09 Å, all of Mn1–Mn5 at 3.55 Å, none of Mn2–Mn3 at 3.56 Å and none of Mn2–Mn4 at 3.57 Å, +15.5; all of Mn2–Mn5 at 3.07 Å, none of Mn1–Mn4 at 3.07 Å, all of Mn3–Mn5 at 3.08 Å, none of Mn3–Mn4 at 3.09 Å, none of Mn1–Mn5 at 3.55 Å, all of Mn2–Mn3 at 3.56 Å and none of Mn2–Mn4 at 3.57 Å, +21. With each relaxed and with the full k-points, the best other state lies 9.7 meV per Mn higher. The gap depends on that small lead: on the k-points of the final runs in r²SCAN+U, the opposed order at +9.7 meV per Mn has a gap about 0.4 eV wider than this one's. The list leaves out further states, from +21 up.", "Occupations of the d shells' natural orbitals, out of 1 for each spin, with U = 1.7 eV on Mn: Mn1, majority 0.99 × 3, 0.94, 0.53 and minority 0.22, 0.16, 0.07, 0.06, 0.05; Mn2, majority 0.99 × 3, 0.93, 0.53 and minority 0.22, 0.16, 0.07, 0.06, 0.05; Mn3, majority 0.99 × 3, 0.97, 0.53 and minority 0.23, 0.12, 0.07, 0.06 × 2; Mn4, majority 0.99 × 3, 0.97, 0.52 and minority 0.23, 0.13, 0.07 × 2, 0.06. Other sites are left out.", "These electrons may settle in several states, and this is the lowest that a search found in this cell.", "Band gap (r²SCAN+U): 0.11 eV, direct, at Γ. Both edges belong to the majority spin."]}, "run_times": {"this_calculation": ["The learned potential PET-OMat, first guess at the structure, which DFT may not use (80 atoms): 12 s on 4 vCPUs (Intel Xeon).", "r²SCAN+U single point, 48 runs (spin-polarised): from 33 s (80 atoms, 3×3×3 k-mesh, light settings) to 2.8 min (80 atoms, 54 k-points) on 16 vCPUs, summing to 49 min.", "r²SCAN+U search for the lowest filling of the orbitals, 2 runs (80 atoms, 4 k-points, spin-polarised, light settings): 3.3 to 27 min each on 4 vCPUs.", "r²SCAN+U relaxation, 6 runs (80 atoms, spin-polarised): from 1.7 min (54 k-points, 2 steps) to 14 min (54 k-points, 9 steps) on 16 vCPUs, summing to 26 min.", "r²SCAN+U single point with band energies, 2 runs (80 atoms, 54 k-points, spin-polarised): 2.5 min (bands at 35 k-points) and 2.6 min (bands at 4 k-points) on 16 vCPUs.", "Together these used 23 vCPU-hours."]}}